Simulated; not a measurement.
{"material": "A monolayer of NbOClBr (Cl above, Br below), of NbOI₂'s type", "series": ["Monolayers of NbOI₂'s type, with X, Cl and Br (Cl above, Br below): the element X changes", "Monolayers of NbOI₂'s type, with Nb, Cl and X (Cl above, X below): the element X changes"], "method": "Plane-wave PAW DFT in VASP, with static nuclei and a dipole correction, for a free-standing layer. It's relaxed in r²SCAN+rVV10 at 700 eV and 8×6 k-points, and everything is relaxed again in each of r²SCAN, PBEsol and LDA. The polar form's lattice is relaxed. HSE06 gives single points on the r²SCAN+rVV10 structures, at 450 eV and 6×4 k-points. Levels are generalised Kohn–Sham ones, on the mesh and the lines of symmetry, or for HSE06 on its mesh and at the main method's edges and valleys. Spin–orbit coupling is left out unless it's named, and starts with spin were tried in r²SCAN+rVV10. The layer's type of structure is assumed, and it may never have been made in that form. The polar form is tested by shaking it and relaxing it again without symmetry, in one cell. A reversal is the same in every cell, on the polar form's lattice. Its path is a climbing-image elastic band without symmetry, by way of the lowest of several forms that lie midway between the polarities. Any other of those that lies under that band's top gets a band too, and the lowest top, to within 1%, is the barrier. It's tested for a lower way beside it, by its curvatures or, if it's a midway form, by a shake. HSE06's barrier is only the highest of its energies at the summits and wells of r²SCAN+rVV10's path, and not its own saddle's. Real layers switch by nuclei and moving walls, so the barrier gives no coercive field or Curie temperature. The FFT grids are set by hand, so that compared runs share them, and VASP warns wherever one is under its accurate size.", "definitions": "The layer has metal–oxygen chains along x, which halogens bridge along y, in a rectangular cell of 8 atoms. Its polar shift is the metals' along x, from midway between their oxygens. The pairing is the difference between the long and short metal–metal distances along y. The polarisation is the dipole per area, from Berry phases on the straight way from no shift, and the effective charge is a metal's share of that dipole over the shift. The potential's step is the electrostatic potential in the vacuum above less that below, and so is positive where the dipole points up. An electron's vacuum level is that much higher below than above. The barrier is the top of the path over the polar form, with that form's lattice held.", "known_errors": ["Against measurements, r²SCAN+rVV10's mean absolute error, as a share of their mean, is 0.4% for lattice constants (16 values; 8% in changes between like cases, with 15 of 16 the right way; mark met); 21% for polar displacements in the types of NbOI₂ and CuInP₂S₆ (8 values, mostly too low; 33% in changes between like cases, with 5 of 5 the right way; mark missed); 5% for the metals' pairing in NbOI₂'s type (3 values, mostly too high; 16% in changes between like cases, with 3 of 3 the right way; mark met); and it's right on whether one cell is polar, antipolar or centred for 17 of 17 compounds (mark met). The marks are our own, and were set beforehand. Nearly all those measurements are of bulk crystals, and some at room temperature. They don't include the lattices of SnS, SnSe, GeS or GeSe, on which the methods differ far more.", "Polarisations and barriers weren't checked against measurements. In an early sample of these monolayers, r²SCAN+rVV10's barriers differ from the RPA's by 4.6% (4 cases, mostly above, and 8% at worst). A barrier depends steeply on the lattice. Repeats with other shakes and four times the search found no lower form, and moved the relaxed barriers by up to 0.2 meV a cell in SnS, GeSe and In₂Se₃, and 2.5 meV (0.9%) in CuInP₂S₆.", "In an early sample, Quantum ESPRESSO differs from VASP by 0.1% (2 cases, mostly below, and 0.8% at worst) in the polarisation, and 3.0% (2 cases, and 47% at worst) in the barrier. Each such percentage is the sum of the differences' sizes over the sum of the values'. A later case can differ by more than the sample's worst.", "Band edges and gaps weren't checked against measurements. These methods' gaps, HSE06's included, are usually under a free layer's quasiparticle gap."], "verdict": {"r²SCAN+rVV10": "The polar form is a local minimum.", "r²SCAN": "The polar form is a local minimum.", "PBEsol": "The polar form is a local minimum.", "LDA": "The polar form is a local minimum.", "methods_agree_on_whether_it_has_a_stable_polar_form": "yes"}, "form_relaxed_from_a_polar_start": {"r²SCAN+rVV10": {"lattice_A": [3.867, 6.847], "thickness_A": 4.05, "polar_shift_A": 0.115, "pairing_A": 0.916}, "r²SCAN": {"lattice_A": [3.883, 6.88], "thickness_A": 4.05, "polar_shift_A": 0.131, "pairing_A": 0.928}, "PBEsol": {"lattice_A": [3.866, 6.815], "thickness_A": 4.01, "polar_shift_A": 0.108, "pairing_A": 0.886}, "LDA": {"lattice_A": [3.817, 6.754], "thickness_A": 4.0, "polar_shift_A": 0.041, "pairing_A": 0.868}, "r²SCAN+rVV10_bonds_A": ["Nb: 1 O at 1.82, 1 O at 2.05, 1 Cl at 2.45, 1 Cl at 2.55, 1 Br at 2.58, 1 Br at 2.66"], "polarisation_pC_per_m": {"r²SCAN+rVV10": 137.0, "r²SCAN": 151.0, "PBEsol": 134.0, "LDA": 55.0, "HSE06": 133.0}, "effective_charge_e": {"r²SCAN+rVV10": 9.8, "r²SCAN": 9.7, "PBEsol": 10.2, "LDA": 10.8, "HSE06": 9.6}, "potential's_step_V": {"r²SCAN+rVV10": -0.44, "r²SCAN": -0.438, "PBEsol": -0.438, "LDA": -0.432, "HSE06": -0.453}, "gap_eV": {"r²SCAN+rVV10": 1.093, "r²SCAN": 1.114, "PBEsol": 0.79, "PBEsol with spin–orbit coupling": 0.777, "LDA": 0.671, "HSE06": 1.839}, "valence_and_conduction_edges_against_the_vacuum_above_eV": {"r²SCAN+rVV10": [-6.349, -5.256], "r²SCAN": [-6.327, -5.213], "PBEsol": [-6.015, -5.226], "PBEsol with spin–orbit coupling": [-6.005, -5.228], "LDA": [-6.207, -5.537], "HSE06": [-6.82, -4.982]}, "their_places": {"r²SCAN+rVV10": ["X", "Y"], "PBEsol with spin–orbit coupling": ["0.50 of the way from X to S", "Y"], "HSE06": ["X", "Y"]}}, "other_forms'_energies_on_that_lattice_meV_per_cell": {"with no polar shift": {"r²SCAN+rVV10": 32.69, "r²SCAN": 51.69, "PBEsol": 26.41, "LDA": 0.66, "HSE06": 70.94}, "with the cell's two metals shifted opposite ways": {"r²SCAN+rVV10": 7.73, "r²SCAN": 9.12, "PBEsol": 6.8, "LDA": "relaxes to no shift"}, "antipolar, with alternate rows of cells reversed": {"r²SCAN+rVV10": 0.5, "r²SCAN": 0.6, "PBEsol": 1.0, "LDA": 0.1}}, "other_forms'_energies_on_their_own_lattices_meV_per_cell": {"with no polar shift": {"r²SCAN+rVV10": 16.09, "r²SCAN": 24.81, "PBEsol": 12.7, "LDA": 0.37}, "with the cell's two metals shifted opposite ways": {"r²SCAN+rVV10": 3.81, "r²SCAN": 4.52, "PBEsol": 3.64, "LDA": "relaxes to no shift"}}, "reversal_with_the_lattice_held": {"barrier_meV_per_cell": {"r²SCAN+rVV10": 18.18, "r²SCAN": 27.81, "PBEsol": 14.88, "LDA": 0.71, "HSE06": 38.0}, "methods_agree_that_the_top_is_above_the_polar_form": "yes", "route": {"r²SCAN+rVV10": "By the form with the cell's two metals shifted opposite ways, with a top on each side of that.", "r²SCAN": "By the form with the cell's two metals shifted opposite ways, with a top on each side of that.", "PBEsol": "By the form with the cell's two metals shifted opposite ways, with a top on each side of that.", "LDA": "By the form with no polar shift, which is its top to within 0.5 meV."}, "r²SCAN+rVV10_path": {"note": "The second half is the first one's image.", "distance_over_all_atoms_A": [0.0, 0.04, 0.09, 0.14, 0.19, 0.25], "energy_meV_per_cell": [0.0, 2.2, 11.3, 18.2, 12.5, 7.7], "polar_shift_A": [0.11, 0.11, 0.08, 0.05, 0.02, 0.0], "bonds_at_the_top_A": ["Nb: 1 O at 1.82, 1 O at 2.05, 1 Cl at 2.45, 1 Cl at 2.54, 1 Br at 2.58, 1 Br at 2.66", "Nb: 1 O at 1.93, 1 O at 1.94, 1 Cl at 2.45, 1 Cl at 2.55, 1 Br at 2.58, 1 Br at 2.66"], "largest_force_left_at_the_top_eV_per_A": 0.005}}, "other_forms_in_larger_cells": {"search": "The learned potential PET-MAD relaxed 96 shaken starts in cells of 1×1, 2×1 and 1×2, on the polar form's lattice. r²SCAN+rVV10 then roughly relaxed its lowest other forms, which can lead back to one that is listed above.", "r²SCAN+rVV10": [{"cell": "1×2", "energy_over_the_polar_form_meV_per_cell": 3.0, "space_group_within_0.1_A": "P1", "size_of_its_step_V": 0.44, "thickness_A": 4.06}, {"cell": "1×1", "energy_over_the_polar_form_meV_per_cell": 8.0, "space_group_within_0.1_A": "P2", "size_of_its_step_V": 0.44, "thickness_A": 4.06}]}, "r²SCAN+rVV10_structure_relaxed_from_a_polar_start": {"cell_A": [[3.8671, 0.0, 0.0], [0.0, 6.8471, 0.0], [0.0, 0.0, 19.0]], "fractional_positions": {"Nb": "0.0388 0.7835 0.5041; 0.0388 0.2165 0.5041", "O": "0.5091 0.7759 0.5042; 0.5091 0.2241 0.5042", "Cl": "0.0036 0.0000 0.6067; 0.9989 0.5000 0.5904", "Br": "0.0062 0.0000 0.3933; 0.9975 0.5000 0.4084"}}, "run_times": ["r²SCAN+rVV10 relaxation in VASP, 5 runs (8 atoms): 486 to 1,710 s each on 16 vCPUs (AMD EPYC, Intel Xeon).", "r²SCAN+rVV10 single point and bands in VASP (8 atoms): 515 s on 32 vCPUs (AMD EPYC).", "r²SCAN+rVV10 relaxation in VASP, 9 runs (8 to 16 atoms): 343 to 1,876 s each on 32 vCPUs (AMD EPYC, Intel Xeon).", "r²SCAN+rVV10 elastic band in VASP, 4 runs (8 atoms): 1,830 to 3,288 s each on 32 vCPUs (AMD EPYC, Intel Xeon).", "r²SCAN+rVV10 Berry phases in VASP (8 atoms): 2,684 s on 32 vCPUs (AMD EPYC).", "r²SCAN relaxation in VASP, 3 runs (8 atoms): 594 to 1,642 s each on 16 vCPUs (AMD EPYC, Intel Xeon).", "r²SCAN single point and bands in VASP (8 atoms): 469 s on 32 vCPUs (Intel Xeon).", "r²SCAN relaxation in VASP, 6 runs (8 to 16 atoms): 357 to 3,678 s each on 32 vCPUs (AMD EPYC).", "r²SCAN elastic band in VASP, 4 runs (8 atoms): 2,249 to 2,661 s each on 32 vCPUs (AMD EPYC).", "r²SCAN Berry phases in VASP (8 atoms): 1,069 s on 32 vCPUs (AMD EPYC).", "PBEsol relaxation in VASP, 9 runs (8 to 16 atoms): 308 to 1,283 s each on 16 vCPUs (AMD EPYC, Intel Xeon).", "PBEsol single point and bands in VASP (8 atoms): 269 s on 32 vCPUs (Intel Xeon).", "PBEsol single point and bands with spin–orbit coupling in VASP (8 atoms): 1,461 s on 32 vCPUs (AMD EPYC).", "PBEsol elastic band in VASP, 2 runs (8 atoms): 1,234 to 1,810 s each on 32 vCPUs (AMD EPYC, Intel Xeon).", "PBEsol Berry phases in VASP (8 atoms): 648 s on 32 vCPUs (AMD EPYC).", "LDA relaxation in VASP, 10 runs (8 to 16 atoms): 183 to 1,881 s each on 16 vCPUs (AMD EPYC).", "LDA single point and bands in VASP (8 atoms): 262 s on 32 vCPUs (AMD EPYC).", "LDA elastic band in VASP, 2 runs (8 atoms): 1,830 to 2,752 s each on 32 vCPUs (AMD EPYC, Intel Xeon).", "LDA Berry phases in VASP (8 atoms): 561 s on 32 vCPUs (AMD EPYC).", "HSE06 single point in VASP, 4 runs (8 atoms): 1,171 to 1,302 s each on 32 vCPUs (AMD EPYC, Intel Xeon).", "r²SCAN+rVV10 single points with spin in VASP (8 atoms): 761 s on 32 vCPUs (Intel Xeon).", "r²SCAN+rVV10 single points with spin in VASP (8 atoms): 1,433 s on 16 vCPUs (AMD EPYC).", "HSE06 Berry phases in VASP (8 atoms): 2,540 s on 16 vCPUs (AMD EPYC).", "a search for other forms with the learned potential PET-MAD (16 atoms): 81 s on 16 vCPUs (AMD EPYC).", "r²SCAN+rVV10 single points in VASP (16 atoms): 250 s on 32 vCPUs (AMD EPYC).", "r²SCAN+rVV10 single points in VASP (8 atoms): 115 s on 16 vCPUs (AMD EPYC)."]}